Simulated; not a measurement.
{"title": "The residual resistivity of amorphous Ni3Al", "composition, at.%": {"Ni": 75.0, "Al": 25.0}, "the perfect crystal": "Ni3Al (L12), Pm-3m (221)", "series": ["The residual resistivity of amorphous Ni–Al", "The residual resistivity of Ni3Al (L12) as it loses its order", "The residual resistivity of amorphous aluminides"], "method": "The Kubo–Greenwood formula, summed by our own script on the levels and velocities of plane-wave PAW DFT in VASP 6.6.1, in PBEsol, r²SCAN and LDA, all on structures that PBEsol relaxed at 400 eV on 2×2×2 k-points. Each method has one self-consistent run on each cell, on 8 other inequivalent k-points, at 400 eV, with a Gaussian smearing of 0.1 eV and the PBE PAW datasets Al and Ni. The moments are collinear and began parallel, but were free to turn over, and no other magnetic order was tried. Each spin's resistivity is fitted alone, and the two are combined in parallel, as if no spin flipped. PBEsol comes first, since r²SCAN tends to overestimate metals' moments. Since weak moments are easily lost, each run's charge first settled without spin, and moments of 0.4 μB on each Ni then had 20 steps of plain mixing, before Pulay's. The atoms' relaxation lacked that care, and may have had smaller moments or none. A periodic cell conducts perfectly by itself, so each one's conductivity, as a mean over directions, was summed with an added scattering rate η of 0.1 to 0.5 eV (a Lorentzian's half width), and fitted to 1/(ρ + aη) + cη. The result is the cells' mean ρ, and the extrapolation is our own. The atoms are at rest, so it leaves out phonons, as well as grain boundaries, surfaces, spin–orbit coupling and localisation beyond the cell.", "structures found by": "Three glasses of 140 atoms in a cube were quenched on the learned potential PET-MAD-XS, which has no spin, with every mass set to 40 u. Each random packing was held at 3200 K for 4 ps, cooled to 960 K at a fixed volume, in 5 or 20 ps, and then further at zero pressure. The learned potential PET-MAD relaxed its atoms, and PBEsol then relaxed those and its volume. That is a far faster quench than any real one, and a deposited film may be less dense, differently ordered, partly crystalline or of several phases.", "our tests": "We haven't tested the size of the glass's cell, or the speed of its quench.", "lab check": "This method missed its lab check on glasses. r²SCAN (or PBEsol, for one with moments) was off by a factor of 1.5 on average, where our limit for passing is 1.35, against the measured resistivities of 14 amorphous alloys of transition metals with Si, Al or N. It was too low for 12 of them, and sevenfold too low for the richest in Si. It also put two of Ti with Si in the wrong order, among three pairs that differ only in composition. All were of two elements, only one had N, and none had Cu, Ru, Rh, Ir, B, C, O or two transition metals.", "doubts": ["Its moments began parallel, and its electrons' spins never flip. Unaligned moments or spin–orbit coupling could raise the value. r²SCAN tends to overestimate metals' moments."], "results": {"PBEsol": {"the residual resistivity, in µΩ·cm": 81.2, "the same from each cell alone, µΩ·cm": [82.0, 84.2, 77.4], "the same from η of 0.2 to 0.6 eV, µΩ·cm": 85.3, "the same for each spin alone, along the starting moments and against them, as a mean over the cells with spin, µΩ·cm": [160, 160], "states at the Fermi level, per eV and atom": 0.84, "the perfect crystal's states there": 0.9, "energy over the perfect crystal, eV per atom": 0.18, "mean and largest size of an atom's moment, μB": [0.0, 0.01], "each cell's net moment and the sum of its atoms' moments' sizes, μB": [[0.0, 0.0], [0.0, 0.0], [0.0, 0.0]]}, "r²SCAN": {"the residual resistivity, in µΩ·cm": 73.3, "the same from each cell alone, µΩ·cm": [71.9, 75.4, 72.7], "the same from η of 0.2 to 0.6 eV, µΩ·cm": 76.4, "the same for each spin alone, along the starting moments and against them, as a mean over the cells with spin, µΩ·cm": [110, 220], "states at the Fermi level, per eV and atom": 0.85, "the perfect crystal's states there": 0.55, "energy over the perfect crystal, eV per atom": 0.198, "mean and largest size of an atom's moment, μB": [0.13, 0.55], "each cell's net moment and the sum of its atoms' moments' sizes, μB": [[19.1, 19.5], [16.1, 16.4], [17.1, 17.4]]}, "LDA": {"the residual resistivity, in µΩ·cm": 79.5, "the same from each cell alone, µΩ·cm": [80.4, 82.3, 75.8], "the same from η of 0.2 to 0.6 eV, µΩ·cm": 83.8, "the same for each spin alone, along the starting moments and against them, as a mean over the cells with spin, µΩ·cm": [160, 160], "states at the Fermi level, per eV and atom": 0.82, "the perfect crystal's states there": 1.2, "energy over the perfect crystal, eV per atom": 0.182, "mean and largest size of an atom's moment, μB": [0.0, 0.0], "each cell's net moment and the sum of its atoms' moments' sizes, μB": [[0.0, 0.0], [0.0, 0.0], [0.0, 0.0]]}}, "the methods' range, as % of their mean": 10, "the relaxed cells, in PBEsol": {"density, g/cm³": 7.47, "the perfect crystal's density, g/cm³": 7.77, "swelling over the perfect crystal with as many atoms, % by volume (unsure by 0.5 points or more)": 4.0, "shortest and typical distance from an atom of the first element to the nearest of the second, Å": {"Al–Al": [2.57, 2.78], "Al–Ni": [2.25, 2.35], "Ni–Ni": [2.22, 2.34]}}, "the first cell": {"vectors, Å": [[11.66, 0.0, 0.0], [0.0, 11.66, 0.0], [0.0, 0.0, 11.66]], "atoms, Å": [["Al", 7.21, 1.89, 5.82], ["Al", 1.09, 8.98, 11.31], ["Al", 3.78, 0.07, 7.74], ["Al", 6.23, 9.77, 4.98], ["Al", 9.38, 4.51, 6.16], ["Al", 1.55, 4.29, 8.37], ["Al", 5.86, 6.93, 4.37], ["Al", 6.46, 2.85, 0.23], ["Al", 10.15, 7.94, 4.28], ["Al", 9.34, 4.09, 2.24], ["Al", 0.61, 0.29, 8.32], ["Al", 0.11, 3.45, 0.67], ["Al", 0.21, 0.8, 3.94], ["Al", 3.39, 3.6, 3.96], ["Al", 11.24, 10.83, 1.4], ["Al", 7.81, 5.58, 0.28], ["Al", 4.22, 0.56, 1.31], ["Al", 3.95, 6.01, 7.15], ["Al", 6.92, 2.98, 9.36], ["Al", 7.29, 10.37, 2.19], ["Al", 2.41, 6.66, 2.42], ["Al", 1.73, 9.97, 4.5], ["Al", 3.42, 0.72, 4.1], ["Al", 2.73, 8.05, 5.99], ["Al", 1.02, 6.08, 0.14], ["Al", 1.25, 5.28, 4.56], ["Al", 4.21, 10.74, 10.53], ["Al", 3.71, 2.86, 9.06], ["Al", 3.43, 7.81, 10.12], ["Al", 9.8, 1.77, 9.34], ["Al", 7.7, 9.59, 11.18], ["Al", 9.56, 0.48, 5.27], ["Al", 7.43, 5.63, 8.67], ["Al", 9.25, 8.43, 9.26], ["Al", 1.49, 8.22, 8.38], ["Ni", 5.54, 1.97, 7.66], ["Ni", 7.33, 3.75, 7.11], ["Ni", 5.59, 5.02, 1.09], ["Ni", 11.55, 1.46, 6.32], ["Ni", 6.95, 3.51, 2.39], ["Ni", 6.34, 11.54, 0.08], ["Ni", 9.41, 9.2, 1.98], ["Ni", 11.23, 4.35, 10.14], ["Ni", 8.41, 2.18, 3.64], ["Ni", 1.44, 6.23, 6.87], ["Ni", 4.74, 6.85, 2.17], ["Ni", 9.18, 7.6, 0.11], ["Ni", 9.4, 2.28, 6.87], ["Ni", 3.55, 6.04, 4.74], ["Ni", 3.4, 5.95, 0.2], ["Ni", 8.48, 6.24, 4.76], ["Ni", 7.09, 7.85, 1.22], ["Ni", 4.87, 1.51, 10.66], ["Ni", 3.81, 9.05, 8.12], ["Ni", 7.8, 10.94, 6.42], ["Ni", 9.51, 11.17, 9.97], ["Ni", 3.86, 10.19, 5.63], ["Ni", 7.26, 5.83, 2.69], ["Ni", 5.28, 4.77, 3.45], ["Ni", 0.66, 2.12, 10.24], ["Ni", 8.96, 6.71, 7.22], ["Ni", 5.36, 4.43, 8.18], ["Ni", 5.56, 2.19, 4.07], ["Ni", 2.73, 2.1, 0.14], ["Ni", 5.27, 11.25, 3.41], ["Ni", 2.31, 10.92, 0.31], ["Ni", 5.77, 10.12, 7.4], ["Ni", 8.87, 9.94, 4.49], ["Ni", 7.31, 7.34, 10.31], ["Ni", 1.35, 6.25, 9.49], ["Ni", 6.48, 1.14, 2.12], ["Ni", 4.52, 2.92, 1.87], ["Ni", 6.59, 6.02, 6.49], ["Ni", 5.46, 0.32, 5.81], ["Ni", 5.17, 8.01, 6.39], ["Ni", 0.29, 8.53, 6.19], ["Ni", 7.73, 8.2, 5.77], ["Ni", 1.97, 0.36, 5.89], ["Ni", 5.98, 0.05, 9.22], ["Ni", 10.98, 5.23, 7.99], ["Ni", 9.43, 6.62, 2.35], ["Ni", 7.3, 4.17, 4.69], ["Ni", 0.19, 5.72, 2.31], ["Ni", 5.33, 6.94, 8.84], ["Ni", 2.36, 4.29, 1.6], ["Ni", 0.16, 3.97, 6.14], ["Ni", 1.58, 2.49, 4.94], ["Ni", 11.19, 7.42, 10.48], ["Ni", 7.15, 8.13, 7.97], ["Ni", 8.86, 11.31, 0.62], ["Ni", 4.23, 3.78, 11.28], ["Ni", 3.24, 8.33, 0.79], ["Ni", 1.99, 2.11, 7.56], ["Ni", 1.88, 10.12, 7.13], ["Ni", 8.48, 1.96, 1.25], ["Ni", 5.33, 9.48, 0.61], ["Ni", 9.41, 0.0, 2.9], ["Ni", 9.88, 11.55, 7.64], ["Ni", 7.79, 1.05, 8.12], ["Ni", 10.3, 5.49, 0.41], ["Ni", 10.6, 1.94, 2.22], ["Ni", 9.62, 9.21, 6.91], ["Ni", 5.15, 4.06, 5.81], ["Ni", 9.0, 3.55, 11.12], ["Ni", 1.96, 4.12, 10.78], ["Ni", 10.46, 2.72, 4.58], ["Ni", 10.96, 6.4, 5.88], ["Ni", 7.36, 0.18, 4.2], ["Ni", 1.44, 9.08, 2.15], ["Ni", 11.4, 2.84, 8.18], ["Ni", 11.19, 10.01, 3.63], ["Ni", 11.31, 9.78, 8.8], ["Ni", 10.36, 9.52, 11.31], ["Ni", 5.79, 9.19, 9.73], ["Ni", 7.77, 8.13, 3.42], ["Ni", 9.17, 3.93, 8.67], ["Ni", 0.26, 11.35, 10.64], ["Ni", 3.49, 8.31, 3.8], ["Ni", 3.59, 5.36, 9.51], ["Ni", 5.3, 7.22, 11.45], ["Ni", 10.48, 5.07, 4.06], ["Ni", 0.78, 1.12, 0.87], ["Ni", 7.82, 10.3, 8.67], ["Ni", 1.72, 11.41, 2.57], ["Ni", 7.88, 1.25, 10.66], ["Ni", 11.45, 10.75, 5.99], ["Ni", 3.81, 2.07, 6.03], ["Ni", 9.42, 5.98, 9.87], ["Ni", 5.94, 5.1, 10.42], ["Ni", 11.3, 7.82, 1.31], ["Ni", 2.25, 2.06, 2.49], ["Ni", 2.58, 0.79, 9.82], ["Ni", 11.03, 7.45, 8.09], ["Ni", 5.55, 8.91, 2.89], ["Ni", 2.73, 4.17, 6.28], ["Ni", 0.48, 3.5, 3.09], ["Ni", 3.59, 10.13, 2.3], ["Ni", 10.33, 1.34, 11.55], ["Ni", 0.92, 7.61, 4.07], ["Ni", 2.13, 10.16, 9.54]]}, "notes_on_the_results": {"doubts": ["A glass began to crystallise in its first quench, and was cooled again faster."]}, "run_times": ["melting and quenching, on the learned potential PET-MAD-XS, 3 runs (140 atoms): 941 to 1,392 s each on 4 vCPUs (AMD EPYC, Intel Xeon).", "relaxations with the learned potential PET-MAD, and not DFT, 4 runs (140 to 208 atoms): 27 to 135 s each on 4 vCPUs (AMD EPYC, Intel Xeon).", "PBEsol test for moments, in VASP, 4 runs (140 to 208 atoms): 859 to 2,523 s each on 32 vCPUs (AMD EPYC, Intel Xeon).", "PBEsol relaxation, in VASP, 5 runs (140 to 208 atoms): 420 to 2,459 s each on 32 vCPUs (AMD EPYC, Intel Xeon).", "r²SCAN single point with optical matrix elements, in VASP, 6 runs (140 to 208 atoms): 4,446 to 15,632 s each on 32 vCPUs (AMD EPYC, Intel Xeon).", "PBEsol single point with optical matrix elements, in VASP, 6 runs (140 to 208 atoms): 3,005 to 10,419 s each on 32 vCPUs (AMD EPYC, Intel Xeon).", "LDA single point with optical matrix elements, in VASP, 6 runs (140 to 208 atoms): 2,706 to 8,086 s each on 32 vCPUs (AMD EPYC, Intel Xeon)."]}